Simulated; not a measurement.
{"formula": "BaAg2BiAs", "space_group": "P4/nmm", "property": "orbital make-up of the electronic states", "method": {"name": "r²SCAN+rVV10, with Löwdin's projections of the states", "program": "our DFT code", "known_error": "In our tests on 61 crystals, our DFT code and VASP agreed within 0.05 eV on a centre and 1 point on a share nine times in ten, but another choice of orbitals often changes a share by 10 to 60% of itself, and typically moves a centre by 0.1 eV, or by 0.3 for an early metal's d and 0.7 for a metal's p."}, "notes": ["Our DFT code projects the states on free atoms' orbitals, made orthogonal by Löwdin's method, and our own script averages over energy, so counts and shares are approximate.", "A shell's centre is the mean energy of the middle 80% of its filled states, over all its element's atoms, and its marks are the means around their 10% and 90% points. Its count includes its share of the bonds, so a formally empty shell has one too.", "Energies are from the Fermi level, and states are counted down to −12 eV, or −17 for Ba 5p, Bi 6s, Bi 6p, As 4s and As 4p. A shell may have gaps between its marks, so its centre is a mean and needn't be a level. Weight in a distant band can pull a mark far out, and the centre too.", "Densities of states are of both spins, and are converged to about 5%, except beside narrow peaks and in dips. Those at the Fermi level are averaged over about 0.1 eV, so beside a steep edge they take in its tail.", "The rest of the states lies in shells that aren't named, such as most elements' outer s, or in no orbital, as between the atoms. Most metals' empty p shells aren't projected on, so their neighbours' counts and shares take in part of that weight.", "The empty d shell of Ba is projected on for the shares, and not for the counts.", "The d shell of Ba is wide enough to take in part of the neighbours' states, so its weight at the Fermi level can be too high.", "These states are calculated without spin–orbit coupling, which would split Ba 5p and Bi 6p."], "values": {"filled_shells": {"Ba 5p": {"electrons_per_atom": 6.0, "centre_eV": -13.77, "lower_mark_eV": -13.9, "upper_mark_eV": -13.3}, "Ag 4d": {"electrons_per_atom": 9.8, "centre_eV": -4.84, "lower_mark_eV": -5.5, "upper_mark_eV": -3.6}, "Bi 6s": {"electrons_per_atom": 1.9, "centre_eV": -10.99, "lower_mark_eV": -12.6, "upper_mark_eV": -5.3}, "Bi 6p": {"electrons_per_atom": 3.7, "centre_eV": -2.89, "lower_mark_eV": -6.5, "upper_mark_eV": -0.7}, "As 4s": {"electrons_per_atom": 1.8, "centre_eV": -10.8, "lower_mark_eV": -11.3, "upper_mark_eV": -6.9}, "As 4p": {"electrons_per_atom": 4.5, "centre_eV": -2.52, "lower_mark_eV": -5.4, "upper_mark_eV": -0.6}}, "states_at_the_fermi_level_per_eV_per_atom": 0.25, "mean_states_per_eV_per_atom_in_ranges_from_the_fermi_level": {"−1.5 to 0 eV": 0.48, "−0.3 to 0 eV": 0.3, "0 to 0.3 eV": 0.2, "0 to 1.5 eV": 0.14}, "shares_at_the_fermi_level_percent": {"Bi 6p": 39, "As 4p": 30, "Ba 5d": 11, "Ag 4d": 11, "Bi 6s": 4, "As 4s": 1, "the rest": 6}, "states_at_the_fermi_level_per_eV_per_atom_of_its_element": {"Ba 5d": 0.14, "Ag 4d": 0.067, "Bi 6s": 0.046, "Bi 6p": 0.49, "As 4s": 0.008, "As 4p": 0.38}}, "structure": {"origin_choice": 2, "cell": {"a": 4.702, "c": 11.658}, "sites": [["Ba", "2c", 0.25, 0.25, 0.2197], ["Ag", "2a", 0.75, 0.25, 0], ["Ag", "2c", 0.25, 0.25, 0.6577], ["Bi", "2b", 0.75, 0.25, 0.5], ["As", "2c", 0.25, 0.25, 0.8763]], "relaxed_in": "r²SCAN+rVV10", "starting_structure": "a calculated one from the Open Quantum Materials Database"}, "ground_state": {"method": "r²SCAN+rVV10", "program": "our DFT code", "energy_above_hull_meV_per_atom": 20, "magnetic_order": "none"}, "notes_on_the_results": {"notes": ["Within 1.5 eV of the Fermi level the density of states, per eV and atom and averaged over about 0.1 eV, is highest (0.76) at the lower end of that range. Within 1.5 eV of the Fermi level it is lowest (0.099) at +0.75 eV."]}, "run_times": {"this_property": ["Our DFT code, r²SCAN+rVV10 single point with density of states, 2 runs (10 atoms, 192 k-points, 1,176-point k-mesh for the density of states): 25 to 26 s each on 16 vCPUs (AMD EPYC).", "Of these, the runs added for the analysis of the shells (methods run: r²SCAN+rVV10) used 6.9 vCPU-minutes.", "Of these, the runs added for the analysis of the Fermi level (methods run: r²SCAN+rVV10) used 6.7 vCPU-minutes.", "A calculation may also rest on runs that weren't added for it."]}}